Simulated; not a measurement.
{"material": "amorphous Al₆₄Hf₃₆ oxynitride with 31% N", "family": "amorphous high-κ oxides", "design": {"base": "Al", "second": "Hf", "second_percent": 36, "third": null, "third_percent": 0, "fourth": null, "fourth_percent": 0, "nitrogen": 31}, "nominal_atomic_percent": {"Al": 26.07, "Hf": 14.67, "N": 18.37, "O": 40.89}, "method": "The learned potential PET-MAD-S 1.6 cooled 6 melts of about 103 atoms (starting temperature 4000 to 4200 K) at 89 to 93 K/ps, with its pressure corrected to DFT's, to 45% of their starting temperature, and then to 300 K in a few ps. r²SCAN+rVV10 then relaxed each glass's atoms and volume at 0 K. Springs kept the hot anions from pairing. So fast a quench leaves more disorder than a real glass has, and the composition may really crystallise or unmix. VASP then calculated the cells in r²SCAN+rVV10 at one k-point, without spin. A cell counts as relaxed if no force is over 0.15 eV/Å. A learned potential proposes how the ions follow a strain or a field, and directions in which it slides are pinned. That can leave one cell's modulus a fifth too high. The moduli are Voigt's averages, an upper bound. Neighbours are counted within 1.32 times the cation's usual distance to its three nearest anions, and their means are over the cations. The mean bond length averages each kind of bond's median. The formation energy is from the elements' crystals and molecules, whose runs had their own cutoff and k-meshes, with no correction. The electrons' responses are plain r²SCAN's. The spectrum is of independent electrons on a finer mesh, with the empty bands raised by HSE06's shift. Tauc's line is fitted where α is 30,000 to 200,000 per cm, and no gap is given where it ends well below the cells' lowest transitions. The index is at 633 nm, from ε∞ in a finite field, with that spectrum's dispersion.", "check_against_measurements": {"summary": "Against measurements on dense films and bulk glasses of oxides and oxynitrides, this method's mean error, and its root-mean-square error in a change, were: density 1% low and 5% (45 cases); Young's modulus 18% low and 21% (29 cases); index 1% high and 3% (34 cases); dielectric constant κ 3% low and 37% (76 cases); Tauc gap 13% low and 23% (31 cases, and 1 with no value). Over amorphous materials of all sorts, they were 1% high and 2% for 50 bond lengths, and 1% high and 13% for 53 coordination numbers. No formation energy or thermal conductivity was compared.", "properties": {"density": {"bar": "met", "least_change_taken_as_resolved": "12%"}, "Young's modulus": {"bar": "missed, with an error in a change of 21% (23% among films), against a bar of 11% and 64% for predicting no change", "least_change_taken_as_resolved": "26%"}, "refractive index": {"bar": "missed, with an error in a change of 4.1% among films, against a bar of 3.5% and 19% for predicting no change", "least_change_taken_as_resolved": "7%"}, "dielectric constant κ": {"bar": "missed, with an error in a change of 37% (45% among films), against a bar of 15% and 90% for predicting no change", "least_change_taken_as_resolved": "57%"}, "Tauc gap": {"bar": "missed, with an error in a change of 23%, against a bar of 9% and 39% for predicting no change", "least_change_taken_as_resolved": "26%"}, "mean bond length": {"bar": "missed, with an error in a change of 2.7% among films, against a bar of 2% and 22% for predicting no change", "least_change_taken_as_resolved": "4%"}, "mean coordination number": {"bar": "missed, with an error in a change of 13% (15% among films), against a bar of 10% and 69% for predicting no change", "least_change_taken_as_resolved": "17%"}}}, "density_g_per_cm3": {"mean": 6.02, "standard_error": 0.06, "cells": 6}, "youngs_modulus_gpa": {"mean": 167.897, "standard_error": 5.554, "cells": 6}, "refractive_index": {"mean": 2.03, "standard_error": 0.014, "cells": 4}, "static_dielectric_constant": {"mean": 14.033, "standard_error": 0.285, "cells": 4}, "tauc_gap_ev": {"mean": 4.192, "standard_error": 0.04, "cells": 4}, "mean_coordination": {"mean": 4.9, "standard_error": 0.046, "cells": 6}, "mean_bond_length_angstrom": {"mean": 1.958, "standard_error": 0.001, "cells": 6}, "formation_energy_ev_per_atom": {"mean": -2.747, "standard_error": 0.006, "cells": 6}, "reuss_lower_bound_on_youngs_modulus_gpa": 160.962, "neighbours": {"Al": {"N": {"number": 1.379, "median_distance_angstrom": 1.865}, "O": {"number": 2.963, "median_distance_angstrom": 1.807}}, "Hf": {"N": {"number": 2.367, "median_distance_angstrom": 2.139}, "O": {"number": 3.533, "median_distance_angstrom": 2.127}}, "N": {"Al": {"number": 1.965, "median_distance_angstrom": 1.865}, "Hf": {"number": 1.885, "median_distance_angstrom": 2.139}}, "O": {"Al": {"number": 1.893, "median_distance_angstrom": 1.807}, "Hf": {"number": 1.262, "median_distance_angstrom": 2.127}}}, "spectrum": {"note": "Near and below the gap it includes the defect states that so fast a quench leaves.", "photon_energy_ev": [3.2, 3.7, 4.2, 4.7, 5.2, 5.7, 6.2, 6.7, 7.2], "epsilon_2": [0.0, 0.0, 0.037, 0.272, 0.737, 1.533, 2.439, 3.239, 3.719]}, "notes_on_the_results": {"remarks": ["HSE06's highest filled and lowest empty levels at Γ, which may be a defect's, lie 4.19, 4.15, 3.85, 4.30 eV apart in the cells. It puts the six levels on each side of the gap 0.90 eV further apart, on average, than r²SCAN does.", "Tauc's line is fitted to the cells' mean r²SCAN spectrum of independent electrons, raised by that much, where α is 30,000 to 200,000 cm⁻¹. α first reaches 10,000 cm⁻¹ at 4.40 eV and 100,000 cm⁻¹ at 5.30 eV.", "The cells' own indices are 2.045, 2.028, 1.993, 2.055, and those cells' mean density is 6.018 g/cm³."]}, "run_times": ["melt and quench on the learned potential PET-MAD-S 1.6 (with VASP's single points, to correct its pressure), 6 runs (101 to 103 atoms): 4,886 to 5,240 s each on 4 vCPUs (AMD EPYC).", "r²SCAN+rVV10 relaxation in VASP, 6 runs (101 to 103 atoms): 230 to 739 s each on 16 vCPUs (AMD EPYC, Intel Xeon).", "r²SCAN response to a field in VASP, 4 runs (101 to 103 atoms): 1,031 to 1,558 s each on 16 vCPUs (AMD EPYC).", "r²SCAN+rVV10 force constants in VASP, 4 runs (101 to 103 atoms): 389 to 838 s each on 16 vCPUs (AMD EPYC, Intel Xeon).", "r²SCAN+rVV10 elastic constants in VASP, 6 runs (101 to 103 atoms): 599 to 1,232 s each on 16 vCPUs (AMD EPYC, Intel Xeon).", "HSE06 levels in VASP, 4 runs (101 to 103 atoms): 101 to 220 s each on 16 vCPUs (AMD EPYC, Intel Xeon).", "r²SCAN optical spectrum in VASP, 4 runs (101 to 103 atoms): 435 to 593 s each on 16 vCPUs (AMD EPYC, Intel Xeon)."]}